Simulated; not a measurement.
{"what": "The least recoil energy that knocks CuF off a surface, as in sputtering and in the ion step of plasma atomic layer etching", "surface": "bare Cu(111), then modified (added F: 6 in the cell, or 9.1 per nm²)", "kick": "It's given to the group CuF, led by its Cu, with ligands that it shared with its neighbours, along the outward normal. All its atoms get the same velocity, whereas a real collision usually hits one. Of a recoil of the Cu alone, only 77% would be the motion of the group as a whole, so its threshold could be quite different.", "series": "Other records change the material, its ending, the modifier, its coverage, the kicked atoms or the angle.", "method": "Born–Oppenheimer molecular dynamics in plane-wave PAW DFT, with r²SCAN in VASP, a cutoff of 400 eV and no dipole correction. It has a shifted 2×2 mesh, Gaussian smearing of 0.2 eV, whose free energy it follows, and the PAW files Cu and F.", "search": "The kicked atoms are given one common velocity, and the rest start still, at 0 K. Velocity Verlet moves them on VASP's forces, with no thermostat and a time step that keeps each move under about 0.1 Å. As bonds stretch, the electrons are solved again from spin-polarised starts, and a lower state is taken. A trial near the threshold then goes back to about where that state became the lower. The energy that it still gains is added to the outward motion of the kicked atoms and their ligands. A trial ends once the leading atom has turned back, or has come clear, with whatever it carries, by 2.5 Å more than the covalent radii's sum and at least 4 Å, or by 0.8 Å less once it's over the whole slab and pulled by under 0.2 eV/Å. One that does neither in 1.6 ps or 700 steps, or that nears the slab's next image, counts as not leaving. One that is clear counts as leaving if it has energy to spare. That is its kinetic energy along the normal, less the binding that remains and the numerical drift of the total energy, of which a hot molecule, or one with atoms that weren't kicked, is charged only its rise's share. The binding comes from the slab and the fragment calculated apart, each neutral and as it stands. Kicks are tried until one that takes it off and one that doesn't lie within 6%. That assumes that a stronger kick never does less, which can fail where the atom runs into others or can take them with it. Where that seemed likely, a weaker kick was tried too.", "limits": "This is one site and one direction, and counts only the first flight. What leaves is taken to be neutral, and the electrons stay in their lowest state that was found. Their total spin is free to change, which a real flight may be too quick for, and would then cost more. There are no vibrations, which would spread the threshold, and no spin–orbit coupling, which would lower it for a heavy open-shell atom. It isn't the ion energy at which sputtering begins, since an ion passes on only part of its energy, and that has to be turned outwards.", "check_against_measurements": "Three thresholds in r²SCAN were checked against electron-beam damage. A threshold's largest part is the energy to free an atom, which was checked by 24 elements' cohesive energies, without zero-point or spin–orbit terms. In r²SCAN those are a mean of 0.36 eV (6%) off, and the differences between elements 0.51 eV (25%), of which 94% have the right sign. The three thresholds meet the marks that were set beforehand, but those differences miss theirs, of 20%, so a comparison between elemental solids is rough. Cu's own cohesive energy is 3.86 eV, 10.7% over the measured one (Kittel, 2005). Its bonds to other elements weren't checked.", "slab": "Cu₆₀F₆, over 66 Å². The slab was cut from the bulk crystal, with 5 atomic layers. The lowest 2 are held at the bulk's places. The modified layer is the lowest, in r²SCAN+rVV10 in our DFT code, of those that learned potentials proposed after 11,097 trial structures. A plasma leaves a layer that is less ordered, and often thicker. Its lattice is r²SCAN+rVV10's, from our DFT code. Its free atoms were relaxed in r²SCAN in VASP, to a largest force of 0.04 eV/Å.", "threshold_in_r²SCAN": {"eV": 5.96, "between_eV": [5.889, 6.213], "found": "where the spare energy vanishes, by interpolation", "the_Cu_leaves_just_above_it_as": "CuF", "ratio_to_the_frozen_removal_energy": 1.22}, "the_kicked_atoms": {"about": "In r²SCAN, before the kick. Bonds are judged by distance, up to 1.25 times the covalent radii's sum, but none is counted between a compound's cations, and only one for an H on a non-metal. Bader's charges scatter by about 0.1 e between like atoms.", "kicked_mass_Da": 82.5, "depth_of_the_Cu_under_the_highest_atom_Å": 1.33, "bonds_to_the_rest_Å": {"Cu–Cu": [2.45, 2.45, 2.54, 2.54, 2.57, 2.57, 2.59, 2.59, 2.65], "Cu–F": [2.12], "F–Cu": [1.98, 2.03]}, "bonds_within_the_group_Å": {"Cu–F": [2.12]}, "in_the_way": "Going straight, a kicked Cu would pass 1.67 Å from F 43. They're 2.12 Å apart at rest, and their covalent radii sum to 1.89. So it probably has to squeeze past, and the threshold may not be a measure of its bonds alone.", "Bader_charges_e": {"the_kicked_Cu": 0.37, "the_whole_group": -0.3, "mean_of_the_atoms_that_hold_it": {"Cu": 0.2, "F": -0.67}}}, "frozen_removal_energy": {"about": "The energy to take the kicked atoms far away with every atom frozen, theirs and the slab's, as single points on the r²SCAN structure. The slab and the free atoms are each neutral, and each the lowest that a few starting spins led to. The other methods start from r²SCAN's electronic states, and only rVV10 has long-range dispersion. Nothing relaxes, so it's more than a desorption energy.", "eV": {"r²SCAN": 4.9, "r²SCAN+rVV10": 5.26, "PBEsol": 4.97, "RPBE": 3.07}, "the_methods": "agree that it costs energy", "spread_eV": 2.19, "spread_%_of_r²SCAN's": 44.7, "moments_in_r²SCAN_μB": {"free CuF": 0, "the slab that is left": 0.04}}, "trials_in_r²SCAN": [{"kick_eV": 5.889, "outcome": "CuF comes clear, but would fall back", "after_fs": 213, "steps_calculated": 73, "highest_rise_of_the_group's_centre_Å": 4.09, "binding_that_remains_eV": 0.09, "spare_eV": -0.1, "gained_by_changes_of_spin_state_eV": 0.01, "drift_of_the_total_energy_%_of_the_kick": 7.2}, {"kick_eV": 6.213, "outcome": "CuF leaves", "after_fs": 198, "steps_calculated": 70, "highest_rise_of_the_group's_centre_Å": 4.36, "binding_that_remains_eV": 0.03, "spare_eV": 0.38, "drift_of_the_total_energy_%_of_the_kick": 7.0}, {"kick_eV": 7.161, "outcome": "CuF leaves", "after_fs": 157, "steps_calculated": 59, "highest_rise_of_the_group's_centre_Å": 4.46, "binding_that_remains_eV": 0.08, "spare_eV": 1.74, "drift_of_the_total_energy_%_of_the_kick": 5.2}], "the_slowest_flight_that_left": {"about": "In r²SCAN, after the kick of 6.213 eV. The rise, the kinetic energy and the pull are along the normal, for the centre of mass of the kicked atoms with any ligands that hung on them, less any that have broken away. Their moment is that within the PAW spheres, which hold only part of it.", "columns": ["fs", "rise_Å", "kinetic_energy_eV", "the_cell's_potential_energy_eV", "pull_back_eV_per_Å", "moment_μB"], "rows": [[14.7, 0.54, 5.36, 0.8, 2.44, 0.0], [29.21, 1.03, 4.24, 1.29, 1.93, 0.0], [46.89, 1.56, 3.4, 2.15, 1.42, 0.0], [64.09, 2.01, 2.73, 2.79, 1.48, 0.0], [85.97, 2.53, 2.0, 3.61, 1.16, 0.0], [112.09, 3.05, 1.54, 3.83, 0.63, 0.0], [138.24, 3.52, 1.17, 4.22, 0.84, 0.0], [172.67, 4.03, 0.77, 4.26, 0.43, 0.0]], "hardest_pull_eV_per_Å": 2.45, "at_a_rise_of_Å": 0.71, "as_CuF_comes_clear": {"angle_from_the_normal_deg": 18, "kinetic_energy_of_its_sideways_motion_eV": 0.07, "kinetic_energy_of_its_rotation_and_vibration_eV": 1.19, "kinetic_energy_of_the_slab_eV": 0.29, "largest_move_of_an_atom_of_the_slab_Å": 0.32}}, "tests_of_the_method": {"The frozen removal energy in r²SCAN on a shifted 4×4 mesh": {"eV": 4.9, "difference_eV": 0.0, "difference_%": 0.1}}, "structure": {"about": "In Å, with atoms counted from 0.", "cell": [[8.721, 0.0, 0.0], [-4.36, 7.553, 0.0], [0.0, 0.0, 23.6]], "symbols": ["Cu", "Cu", "Cu", "Cu", "Cu", "Cu", "Cu", "Cu", "Cu", "Cu", "Cu", "Cu", "Cu", "Cu", "Cu", "Cu", "Cu", "Cu", "Cu", "Cu", "Cu", "Cu", "Cu", "Cu", "Cu", "Cu", "Cu", "Cu", "Cu", "Cu", "Cu", "Cu", "Cu", "Cu", "Cu", "Cu", "Cu", "Cu", "Cu", "Cu", "Cu", "Cu", "F", "F", "F", "Cu", "Cu", "Cu", "Cu", "Cu", "Cu", "Cu", "Cu", "Cu", "Cu", "Cu", "Cu", "Cu", "Cu", "Cu", "Cu", "Cu", "Cu", "F", "F", "F"], "positions": [[-1.454, 2.518, 2.0], [-1.454, 5.035, 2.0], [-3.634, 6.294, 2.0], [0.727, 1.259, 2.0], [0.727, 3.776, 2.0], [2.907, 0.0, 2.0], [2.907, 2.518, 2.0], [2.907, 5.035, 2.0], [0.727, 6.294, 2.0], [5.087, 1.259, 2.0], [5.087, 3.776, 2.0], [7.267, 0.0, 2.0], [-0.727, 1.259, 4.056], [-0.727, 3.776, 4.056], [-2.907, 5.035, 4.056], [1.454, 0.0, 4.056], [1.454, 2.518, 4.056], [-0.727, 6.294, 4.056], [3.634, 1.259, 4.056], [3.634, 3.776, 4.056], [1.454, 5.035, 4.056], [5.814, 0.0, 4.056], [5.814, 2.518, 4.056], [3.634, 6.294, 4.056], [-0.001, -0.002, 6.172], [0.001, 2.511, 6.163], [2.179, 1.254, 6.149], [4.36, -0.009, 6.164], [4.357, 2.518, 6.17], [6.539, 1.253, 6.12], [-3.639, 6.272, 8.229], [0.728, 1.258, 8.271], [2.902, -0.013, 8.232], [0.711, 6.285, 8.267], [5.094, 1.244, 8.225], [7.257, 0.001, 8.25], [-2.928, 5.01, 10.315], [1.441, 0.01, 10.248], [-0.703, 6.232, 10.413], [1.436, 5.04, 10.235], [5.823, -0.003, 10.321], [3.639, 6.268, 10.231], [-2.365, 6.361, 11.721], [-4.365, 0.192, 11.721], [2.992, 7.335, 11.74], [-2.181, 3.774, 6.173], [-2.179, 6.288, 6.163], [-0.002, 5.03, 6.149], [2.18, 3.767, 6.164], [2.177, 6.294, 6.17], [4.359, 5.03, 6.12], [-5.82, 10.049, 8.229], [-1.452, 5.034, 8.271], [0.722, 3.763, 8.233], [-1.469, 10.062, 8.267], [2.914, 5.02, 8.224], [5.077, 3.777, 8.25], [-5.108, 8.786, 10.315], [-0.74, 3.787, 10.249], [-2.883, 10.008, 10.413], [-0.745, 8.817, 10.235], [3.642, 3.774, 10.321], [1.458, 10.044, 10.231], [-4.546, 10.137, 11.721], [-6.545, 3.968, 11.721], [0.811, 11.112, 11.74]], "held_atoms": [0, 1, 2, 3, 4, 5, 6, 7, 8, 9, 10, 11, 12, 13, 14, 15, 16, 17, 18, 19, 20, 21, 22, 23], "kicked_atoms": [38, 42], "direction_of_the_kick": [0, 0, 1], "moves_of_over_0.2_Å_by_the_end_of_the_trial_at_6.213_eV": {"Cu 36": [0.03, 0.09, 0.31], "Cu 38": [-1.05, -0.44, 5.02], "F 42": [1.42, -0.71, 2.17], "F 65": [0.09, 0.03, 0.18]}}, "run_times": ["r²SCAN relaxation in VASP (66 atoms): 2,074 s on 32 vCPUs (AMD EPYC).", "single point in VASP (r²SCAN), 7 runs (64 to 66 atoms): 361 to 1,965 s each on 32 vCPUs (AMD EPYC, Intel Xeon).", "single points of a free atom or molecule in VASP, in several spin states (r²SCAN), 4 runs (2 atoms): 115 to 244 s each on 16 vCPUs (AMD EPYC, Intel Xeon).", "a leg of a r²SCAN trajectory in VASP, 9 runs (66 atoms): 520 to 4,854 s each on 32 vCPUs (AMD EPYC, Intel Xeon).", "single points in VASP (r²SCAN, r²SCAN+rVV10, PBEsol, RPBE), 2 runs (64 to 66 atoms): 313 to 831 s each on 32 vCPUs (AMD EPYC, Intel Xeon).", "single points of a free atom or molecule in VASP, in several spin states (r²SCAN, r²SCAN+rVV10, PBEsol, RPBE) (2 atoms): 271 s on 16 vCPUs (AMD EPYC).", "r²SCAN single point in VASP, with Bader's charges by critic2 (66 atoms): 509 s on 32 vCPUs (AMD EPYC)."]}